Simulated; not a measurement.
{"material": "amorphous SiO₂/largely crystalline HfO₂ with an oxide layer of 50% Ta and 50% Y", "family": "dipole layers between amorphous silica and largely crystalline hafnia", "design": {"dopant": "Y", "codopant": "Ta", "share": 50}, "added_cations_1e14_per_cm2": {"Ta": 3.63, "Y": 3.63}, "method": "Learned potentials made this structure. NEP89 quenched the two films, and PET-MAD relaxed them, and then, with every mass set to 25 u, melted the middle of the stack at 5000 K, held it at 3200 K for 4.5 ps, cooled it to 1400 K in 9 ps and then to 100 K, and relaxed it. r²SCAN at 500 eV (PAW, Γ point, dipole correction) then relaxed it for up to 12 steps, towards 0.12 eV/Å. Atoms tagged 0 stayed where the potentials put them, and those tagged 2 moved as one body. The undoped stacks' and crystalline oxides' values were calculated beforehand in the DFT code, with the same PAW files. A threshold shift is the vacuum step of a blank, which is the same stack with a layer of HfO₂, less this stack's.", "check_against_measurements": "This method missed its check: for six elements, differences between mean shifts were 0.32 V off, where 0.25 was allowed and predicting no change gives 0.44. That supports a large change's direction, and not its size. The other quantities are unchecked. Measured with Y alone, in other stacks: −0.14 V for 0.1 nm of its oxide, and −0.22 V for 0.7 nm (Zheng et al., IEEE Transactions on Electron Devices, 2022).", "limits": "There is no silicon channel, gate metal or fixed charge, and the layer was put at the interface by hand. The potentials have no explicit long-range electrostatics. PET-MAD's energies favour large dipoles more than r²SCAN's do, so it probably exaggerates differences between layers. The slab's free faces can set its gap. The melt's height is fixed by an assumed volume for each oxide, which the added thickness mostly repeats.", "note": "This is one small glass. Its step scatters from glass to glass by 0.6 to 1.2 V, depending on the layer, so only the mean of many is a prediction. A state's shares are as the DFT code divides it among the atoms, and another division would give other shares.", "zero_of_the_shifts": "The blank only adds HfO₂ to HfO₂, which should shift nothing, yet its vacuum step lies 0.26 ± 0.05 V from that of the stack with no layer, for an unknown cause. So the zero of these shifts is unsure by about that much, and those from the blank were mostly more negative than the measured ones. This layer's mean shift is negative from the blank and positive from the stack with no layer, so the calculation doesn't show which way it moves a threshold.", "threshold_shift_of_all_cells_V": {"mean": -0.255, "standard_error": 0.076, "cells": 125, "mean_from_the_stack_with_no_layer": 0.014}, "r2SCAN": {"vacuum_step_hafnia_less_silica_eV": -1.344, "slab_gap_eV": 4.466, "highest_filled_state_shares": {"Si": 0.0, "O": 0.95, "Hf": 0.04, "Ta": 0.0, "Y": 0.0}, "lowest_empty_state_shares": {"Si": 0.02, "O": 0.37, "Hf": 0.05, "Ta": 0.55, "Y": 0.01}, "threshold_shift_V": -0.738, "largest_force_left_eV_per_angstrom": 0.113, "dopants": {"Ta": {"effective_coordination_number": 5.11, "oxygen_bond_angstrom": 1.942, "share_of_its_oxygens_on_Si": 0.39, "share_of_its_oxygens_on_Hf": 0.28}, "Y": {"effective_coordination_number": 5.75, "oxygen_bond_angstrom": 2.265, "share_of_its_oxygens_on_Si": 0.22, "share_of_its_oxygens_on_Hf": 0.67}}, "Si_O_Si_bridges": 43, "oxygens_on_one_Si": 10, "O_O_bonds": 0}, "structure_from_the_learned_potentials": {"cell_angstrom": [10.5, 10.5, 29.0], "elements": "Si Si Si O O Si O Si O O O O O Si O Si O Si O O O Si O O Si O O O O O Si Si Si O Si Si O Si O O O O Si O Si O O O O O Si Si O O O Si Si O O O Si O O Si O O O O O O O O Hf O O O Hf O O O O O O O O O O O Hf Hf O O O O Hf O Hf Hf Hf Hf Hf O O O O Hf O Hf O Hf Hf O O O O Hf O O Hf O Hf Hf Hf O O Hf Hf O Hf Hf O O O O Hf O O O O O O O O O O O O O O Ta O Y Y O O Y O O O Y O O O O Ta Ta O Ta", "tags": "100000100111101010100010000011111100110000011010001111111110111101101000122212212212222111111221112121211212122211211122211221112212212111221221111111111111111111111111", "positions_angstrom": [[4.553, 5.712, 11.613], [4.351, 6.326, 8.627], [2.448, 8.462, 7.778], [2.838, 4.144, 5.938], [7.627, 9.33, 5.08], [5.653, 1.527, 7.527], [5.223, 0.659, 8.805], [7.677, 0.293, 5.774], [6.146, 0.677, 6.208], [0.848, 4.439, 12.614], [7.088, 8.804, 11.168], [3.989, 6.124, 10.161], [5.477, 6.952, 12.031], [7.079, 5.138, 5.88], [8.808, 2.024, 12.139], [1.261, 4.443, 6.188], [2.031, 4.087, 10.275], [0.442, 7.311, 6.129], [4.64, 8.978, 10.358], [1.574, 8.473, 6.394], [0.241, 3.421, 5.386], [9.214, 2.897, 5.703], [7.864, 4.725, 12.814], [8.537, 1.519, 5.044], [8.112, 7.9, 5.71], [5.745, 7.101, 8.468], [7.882, 7.853, 7.331], [10.353, 6.924, 7.579], [10.032, 3.546, 10.04], [8.631, 7.166, 12.363], [0.125, 7.417, 9.135], [8.288, 7.72, 10.893], [8.364, 6.069, 13.531], [0.365, 6.004, 9.873], [7.291, 6.694, 8.32], [4.309, 4.074, 6.616], [4.957, 9.157, 12.995], [3.981, 9.768, 14.152], [3.362, 9.729, 8.126], [4.557, 2.524, 6.929], [8.149, 4.062, 5.319], [8.451, 0.153, 7.192], [8.473, 1.536, 8.061], [9.577, 8.279, 10.06], [4.107, 10.266, 9.516], [7.405, 5.312, 7.472], [1.431, 8.364, 9.05], [3.285, 7.091, 7.692], [7.002, 2.208, 8.13], [9.685, 7.836, 5.276], [5.544, 8.524, 11.636], [0.313, 4.552, 14.137], [7.827, 6.551, 9.832], [5.421, 4.38, 11.851], [7.433, 3.207, 10.561], [8.915, 2.516, 10.587], [3.824, 1.436, 12.123], [8.996, 1.26, 9.562], [10.273, 3.103, 14.514], [4.376, 4.826, 8.051], [2.246, 4.163, 11.883], [7.271, 6.438, 14.684], [2.935, 2.774, 12.307], [0.704, 4.483, 9.42], [0.984, 4.418, 7.807], [3.453, 0.72, 10.679], [3.304, 0.522, 13.375], [9.368, 2.627, 7.301], [0.478, 0.603, 15.214], [7.318, 6.586, 5.146], [1.026, 5.926, 5.55], [5.529, 4.662, 5.691], [1.319, 9.986, 19.814], [3.848, 6.464, 22.134], [6.336, 1.218, 23.893], [3.848, 9.963, 22.135], [6.463, 2.921, 19.872], [6.378, 6.464, 21.936], [1.131, 6.46, 21.957], [10.446, 2.951, 18.271], [6.335, 4.715, 23.89], [3.536, 1.21, 23.954], [7.28, 2.708, 14.344], [8.775, 8.212, 23.956], [1.09, 4.71, 23.913], [6.335, 8.22, 23.886], [9.105, 2.957, 22.142], [1.487, 4.78, 15.276], [9.288, 8.169, 18.406], [6.575, 10.013, 19.81], [7.818, 8.258, 19.865], [6.11, 4.505, 16.649], [0.551, 8.115, 16.461], [6.377, 9.971, 21.932], [2.387, 6.461, 23.536], [7.925, 10.014, 17.98], [1.363, 6.434, 19.83], [9.126, 4.754, 18.49], [10.223, 1.209, 22.436], [9.131, 1.247, 18.514], [7.628, 9.962, 23.521], [2.684, 6.661, 18.043], [1.132, 9.962, 21.956], [7.768, 1.154, 20.012], [10.415, 6.399, 18.402], [2.387, 2.959, 23.536], [7.825, 2.97, 18.337], [10.22, 4.708, 22.439], [5.27, 8.238, 20.302], [7.628, 6.462, 23.523], [2.387, 9.961, 23.537], [9.104, 9.96, 22.14], [10.458, 8.305, 20.124], [2.503, 1.208, 19.759], [6.38, 2.96, 21.934], [1.358, 3.043, 19.786], [5.265, 1.137, 20.326], [10.488, 1.189, 20.243], [7.628, 2.958, 23.522], [3.535, 8.211, 23.953], [4.966, 4.713, 22.417], [3.818, 1.229, 18.217], [6.688, 6.487, 19.818], [1.132, 2.955, 21.954], [3.851, 2.962, 22.138], [1.467, 9.87, 16.308], [3.949, 8.216, 18.75], [2.487, 4.783, 20.021], [4.965, 8.215, 22.415], [4.968, 1.213, 22.416], [2.524, 8.18, 20.177], [1.091, 8.212, 23.914], [8.774, 4.708, 23.954], [5.016, 2.811, 18.5], [10.221, 8.211, 22.438], [5.29, 4.757, 20.267], [10.477, 4.659, 20.264], [4.445, 6.532, 15.728], [1.092, 1.213, 23.913], [8.778, 1.208, 23.955], [5.321, 6.628, 18.279], [9.105, 6.461, 22.144], [3.534, 4.713, 23.951], [4.958, 10.137, 15.364], [2.759, 8.909, 14.896], [3.171, 5.414, 12.411], [9.822, 5.829, 14.212], [2.492, 3.165, 18.015], [2.604, 9.637, 18.13], [6.637, 10.169, 16.268], [6.532, 8.274, 16.594], [4.026, 4.726, 18.42], [9.165, 1.237, 14.209], [5.42, 1.784, 12.28], [5.143, 9.972, 18.285], [1.073, 2.63, 16.28], [0.033, 10.136, 18.144], [7.937, 6.507, 18.01], [2.696, 1.104, 16.556], [2.174, 6.786, 15.845], [6.268, 1.513, 16.701], [7.772, 4.793, 19.997], [8.905, 1.701, 16.452], [8.796, 4.388, 16.5], [6.19, 6.452, 16.269], [7.435, 3.08, 16.255], [7.776, 10.159, 14.872], [6.816, 3.19, 12.352]]}, "structure_after_r2SCAN": {"cell_angstrom": [10.5, 10.5, 29.0], "elements": "Si Si Si O O Si O Si O O O O O Si O Si O Si O O O Si O O Si O O O O O Si Si Si O Si Si O Si O O O O Si O Si O O O O O Si Si O O O Si Si O O O Si O O Si O O O O O O O O Hf O O O Hf O O O O O O O O O O O Hf Hf O O O O Hf O Hf Hf Hf Hf Hf O O O O Hf O Hf O Hf Hf O O O O Hf O O Hf O Hf Hf Hf O O Hf Hf O Hf Hf O O O O Hf O O O O O O O O O O O O O O Ta O Y Y O O Y O O O Y O O O O Ta Ta O Ta", "tags": "100000100111101010100010000011111100110000011010001111111110111101101000122212212212222111111221112121211212122211211122211221112212212111221221111111111111111111111111", "positions_angstrom": [[4.66, 5.775, 11.58], [4.351, 6.326, 8.627], [2.448, 8.462, 7.778], [2.838, 4.144, 5.938], [7.627, 9.33, 5.08], [5.653, 1.527, 7.527], [5.253, 0.637, 8.79], [7.677, 0.293, 5.774], [6.146, 0.677, 6.208], [0.95, 4.611, 12.465], [7.131, 8.89, 11.069], [4.007, 6.189, 10.166], [5.581, 7.019, 11.972], [7.079, 5.138, 5.88], [8.807, 2.051, 12.043], [1.261, 4.443, 6.188], [2.168, 4.193, 10.205], [0.442, 7.311, 6.129], [4.635, 9.029, 10.374], [1.574, 8.473, 6.394], [0.241, 3.421, 5.386], [9.214, 2.897, 5.703], [8.002, 4.79, 12.635], [8.537, 1.519, 5.044], [8.112, 7.9, 5.71], [5.745, 7.101, 8.468], [7.882, 7.853, 7.331], [10.353, 6.924, 7.579], [10.201, 3.488, 10.04], [8.714, 7.294, 12.289], [0.142, 7.419, 9.121], [8.317, 7.794, 10.819], [8.462, 6.127, 13.378], [0.355, 6.01, 9.872], [7.291, 6.694, 8.32], [4.309, 4.074, 6.616], [5.11, 9.214, 12.987], [4.097, 9.855, 14.083], [3.362, 9.729, 8.126], [4.557, 2.524, 6.929], [8.149, 4.062, 5.319], [8.451, 0.153, 7.192], [8.473, 1.536, 8.061], [9.599, 8.338, 9.983], [4.106, 10.289, 9.497], [7.405, 5.312, 7.472], [1.455, 8.351, 9.058], [3.285, 7.091, 7.692], [7.002, 2.208, 8.13], [9.685, 7.836, 5.276], [5.613, 8.594, 11.595], [0.393, 4.631, 13.978], [7.852, 6.58, 9.821], [5.541, 4.45, 11.739], [7.56, 3.301, 10.429], [9.0, 2.541, 10.511], [3.892, 1.517, 12.027], [9.043, 1.252, 9.533], [10.393, 3.149, 14.256], [4.376, 4.826, 8.051], [2.366, 4.256, 11.815], [7.349, 6.478, 14.5], [2.994, 2.842, 12.25], [0.784, 4.51, 9.416], [0.984, 4.418, 7.807], [3.449, 0.797, 10.605], [3.414, 0.574, 13.268], [9.368, 2.627, 7.301], [0.644, 0.636, 14.955], [7.318, 6.586, 5.146], [1.026, 5.926, 5.55], [5.529, 4.662, 5.691], [1.54, 10.07, 19.594], [4.086, 6.544, 21.898], [6.573, 1.297, 23.657], [4.086, 10.043, 21.9], [6.638, 2.986, 19.64], [6.616, 6.544, 21.7], [1.369, 6.54, 21.721], [10.633, 3.03, 18.105], [6.572, 4.795, 23.655], [3.774, 1.29, 23.718], [7.408, 2.794, 14.189], [9.013, 8.291, 23.721], [1.328, 4.79, 23.678], [6.573, 8.3, 23.65], [9.343, 3.037, 21.906], [1.555, 4.848, 15.131], [9.557, 8.197, 18.096], [6.817, 10.071, 19.584], [8.049, 8.334, 19.623], [6.337, 4.585, 16.494], [0.569, 8.223, 16.356], [6.615, 10.051, 21.696], [2.625, 6.541, 23.301], [8.147, 10.068, 17.738], [1.6, 6.513, 19.609], [9.35, 4.826, 18.313], [10.46, 1.288, 22.201], [9.339, 1.323, 18.315], [7.866, 10.042, 23.285], [2.873, 6.755, 17.839], [1.37, 10.042, 21.72], [7.98, 1.219, 19.794], [10.671, 6.421, 18.166], [2.625, 3.039, 23.3], [8.033, 3.058, 18.145], [10.458, 4.788, 22.203], [5.497, 8.317, 20.067], [7.866, 6.541, 23.288], [2.625, 10.041, 23.301], [9.342, 10.039, 21.904], [10.702, 8.382, 19.832], [2.719, 1.293, 19.533], [6.618, 3.04, 21.698], [1.586, 3.128, 19.564], [5.487, 1.217, 20.099], [10.706, 1.257, 20.03], [7.866, 3.038, 23.287], [3.773, 8.291, 23.717], [5.204, 4.793, 22.182], [3.977, 1.3, 17.965], [6.926, 6.581, 19.584], [1.37, 3.035, 21.719], [4.088, 3.042, 21.902], [1.581, 9.97, 16.143], [4.165, 8.3, 18.534], [2.721, 4.859, 19.795], [5.203, 8.295, 22.179], [5.206, 1.293, 22.181], [2.768, 8.267, 19.971], [1.329, 8.292, 23.678], [9.012, 4.788, 23.719], [5.19, 2.862, 18.258], [10.459, 8.291, 22.203], [5.511, 4.818, 20.016], [10.712, 4.747, 20.049], [4.504, 6.511, 15.556], [1.33, 1.292, 23.678], [9.016, 1.287, 23.72], [5.518, 6.694, 18.062], [9.343, 6.54, 21.909], [3.772, 4.792, 23.716], [5.036, 10.302, 15.3], [2.89, 8.948, 14.792], [3.312, 5.457, 12.421], [9.909, 5.91, 14.085], [2.666, 3.248, 17.776], [2.822, 9.715, 17.913], [6.78, 10.232, 16.112], [6.622, 8.327, 16.371], [4.221, 4.783, 18.17], [9.309, 1.23, 14.039], [5.49, 1.859, 12.125], [5.363, 10.061, 18.068], [1.137, 2.702, 16.078], [0.281, 10.306, 17.906], [8.18, 6.592, 17.788], [2.775, 1.188, 16.355], [2.227, 6.844, 15.71], [6.558, 1.588, 16.535], [7.999, 4.893, 19.799], [9.177, 1.807, 16.254], [9.057, 4.444, 16.308], [6.263, 6.512, 16.068], [7.666, 3.178, 16.077], [7.879, 10.206, 14.683], [6.932, 3.238, 12.223]]}, "run_times": ["melt and quench of 2 cells with the learned potential PET-MAD, 64 runs (168 atoms): 2,266 to 6,217 s each on 4 vCPUs (AMD EPYC, Intel Xeon).", "r²SCAN relaxation, 128 runs (168 atoms): 132 to 744 s each on 16 vCPUs (AMD EPYC, Intel Xeon).", "HSE06 single point, 4 runs (168 atoms): 416 to 631 s each on 16 vCPUs (AMD EPYC)."]}